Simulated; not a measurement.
{"formula": "Lu2MnO2Se2", "space_group": "P-4m2", "property": "refractive index and optical absorption", "method": {"name": "r²SCAN by independent particles, moved to HSE06's gap, without excitons, local fields, phonons or spin–orbit coupling", "program": "dft", "known_error": "We have no test on magnets, and in our tests on 54 other crystals with direct gaps over 1.2 eV, it missed the refractive index measured below the gap by 3% on average."}, "notes": ["In a magnet one shift for all transitions is crude, and those within an ion's own shell, which colour many such crystals, are missing.", "r²SCAN puts lutetium's filled 4f level too high, so it may form the valence top here or mix into it, where a real crystal's doesn't.", "The onsets share the error of HSE06's gap. In our tests on eight chalcogenides of divalent manganese, HSE06 missed the measured gap by 0.3 eV on average, and was about 1 eV too narrow in the one oxide.", "The remaining notes are on the crystal's structure and ground state.", "r²SCAN can choose the wrong magnetic order, or give one to a crystal that really has none."], "caution": "The crystal's structure or ground state is in some doubt; see the notes after the results.", "structure": {"cell": {"a": 3.784, "c": 8.905}, "sites": [["Lu", "2g", 0, 0.5, 0.3773], ["Mn", "1a", 0, 0, 0], ["O", "1c", 0.5, 0.5, 0.5], ["O", "1d", 0, 0, 0.5], ["Se", "2g", 0, 0.5, 0.8141]], "relaxed_in": "r²SCAN", "starting_structure": "a guess, made by putting other elements into another crystal's structure, and relaxing or resizing it with learned potentials"}, "values": {"refractive_index_at_long_wavelengths": 2.43, "electronic_permittivity": 5.91, "refractive_index_at_589_nm": 2.57, "refractive_index_at_589_nm_by_polarisation": {"across c": 2.61, "along c": 2.49}, "birefringence_at_long_wavelengths": 0.088, "birefringence_at_589_nm": 0.122, "abbe_number": 12, "onset_of_direct_absorption_at_1_per_μm_eV": 3.29, "onset_above_band_gap_eV": 0.5, "onset_of_direct_absorption_at_10_per_μm_eV": 3.4, "direct_absorption_at_589_nm_per_μm": 0, "efficiency_of_an_ideal_solar_cell_0.5_μm_thick_by_direct_absorption_percent": 2.0}, "ground_state": {"method": "r²SCAN", "program": "dft", "energy_above_hull_meV_per_atom": 41, "magnetic_order": "antiferromagnetic"}, "notes_on_the_results": {"notes": ["Every transition is moved up by 0.70 eV, which makes the least direct gap 3.19 eV, as in HSE06. The band gap in HSE06 is 2.79 eV, and without phonons nothing is absorbed between the two.", "The transition across r²SCAN's least direct gap is forbidden or nearly so: its Kane energy 2|p|²/m is under 0.01 eV. The first transition at that point whose mean Kane energy is 1 eV or more lies 0.33 eV higher.", "Some polarisation reaches 1 per μm at 3.28 eV, and at 3.38 eV all of them do, a spread of 0.10 eV. By axis, it is first reached at 3.28 eV across c and 3.38 eV along c.", "Up to 10 eV, the mean ε₂, smoothed by 0.1 eV, has peaks of 6.0 at 4.1 eV and 7.7 at 7.8 eV.", "Sunlight (AM1.5G) offers 3.1 mA/cm² above the band gap of 2.79 eV, of which a film 500 nm thick on a mirror, with no reflection at its front, absorbs 0.9 by direct transitions. With only the radiative loss of a perfect absorber with that gap, a film's efficiency would be 2.0%. With so indirect a gap a real film also absorbs with a phonon's help, as silicon does, and could be far more efficient.", "The remaining notes are on the crystal's structure and ground state.", "Without a U, the gap in r²SCAN of a compound with moments on an open d shell can be several times too narrow."]}, "run_times": {"this_property": ["HSE06 single point with band energies (14 atoms, 32 k-points, bands at 2 k-points, spin-polarised): 75 s on 16 vCPUs (Intel Xeon).", "r²SCAN single point with independent-particle optics (14 atoms, 147 k-points, 190 bands, k·p interpolation between the k-points, spin-polarised): 9.0 min on 4 vCPUs (Intel Xeon).", "r²SCAN single point with independent-particle optics (14 atoms, 147 k-points, 1 k-point for the optics, 53 empty bands, spin-polarised): 2.3 min on 4 vCPUs (Intel Xeon).", "Together these used 65 vCPU-minutes."]}}